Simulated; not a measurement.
{"formula": "TaPd2Pt", "space_group": "I-4m2", "property": "optical response and colour of a metal", "method": {"name": "r²SCAN", "program": "dft", "known_error": "In our tests on 21 metals, its reflectance near 633 nm missed the measured one by 4 percentage points in the median, but by 19 to 28 in copper, TiN and AuAl₂, and in an earlier test by 38 in VN."}, "notes": ["The spectrum is that of independent particles, without local fields or spin–orbit coupling. The free electrons' damping isn't calculated, but taken as 0.1 eV. The transitions between bands are smeared by 0.1 eV, and their lifetimes, which would smooth peaks and dips, are left out.", "A reflectance is a flat surface's at normal incidence, and the colour is that of its mirror reflection in daylight. They and ε are means over polarisations. The film is free-standing and has that mean ε, and the sunlight is AM1.5G. The sphere is far smaller than the wavelength, and a value for a range is a mean over photon energy.", "The lowest plasmon is taken as the first energy at which ε₁ rises through zero with an ε₂ under 2, or under 5 if that zero is sharp. The strongest peak of energy loss can lie far higher. Over 8 eV ε₁ often grazes zero, so the plasmon can be many eV wide, and another zero could have counted. Its energy hasn't been tested against measurement."], "structure": {"cell": {"a": 3.926, "c": 7.94}, "sites": [["Ta", "2a", 0, 0, 0], ["Pd", "2b", 0, 0, 0.5], ["Pd", "2c", 0, 0.5, 0.25], ["Pt", "2d", 0, 0.5, 0.75]], "relaxed_in": "r²SCAN", "starting_structure": "a guess, made by putting other elements into another crystal's structure, and relaxing or resizing it with learned potentials"}, "values": {"unscreened_plasma_energy_of_free_electrons_eV": 4.51, "least_unscreened_plasma_energy_over_polarisations_eV": 4.45, "polarisation_of_plasmon_and_onset": "none, as they are those of the mean ε", "lowest_plasmon_eV": 23.7, "interband_onset_eV": 0.57, "reflectance_percent": {"450 nm": 53, "550 nm": 52, "633 nm": 52, "650 nm": 52}, "permittivity_at_633_nm": {"ε1": 15, "ε2": 24}, "interband_ε2": {"0.5 eV": 0.43, "0.75 eV": 5.2, "1 eV": 11, "1.25 eV": 18, "1.5 eV": 27, "2 eV": 24, "3 eV": 33, "5 eV": 9.7}, "colour_CIELAB": {"L*": 77, "a*": 1, "b*": -2, "C*": 3}, "sunlight_absorbed_by_an_opaque_piece_percent": 47, "daylight_through_a_10_nm_film_percent": 17, "width_of_hyperbolic_range_eV": 0.0, "absorption_of_a_small_sphere_in_water_um2_per_um3": {"400 to 700 nm": 6.6, "700 to 1350 nm": 3.0}, "mean_interband_ε2_from_800_to_2500_nm": 13}, "ground_state": {"method": "r²SCAN", "program": "dft", "energy_above_hull_meV_per_atom": 0, "magnetic_order": "none"}, "notes_on_the_results": {"notes": ["The free electrons' plasma energy is 4.51 eV (4.4 across c and 4.6 along c). The mean ε₁ first rises through zero at 0.73 eV, but with an ε₂ of 9.8 that is too damped to count as a plasmon. The lowest zero that is sharp, or has little loss, is the plasmon at 23.70 eV.", "Up to 8 eV, the mean ε₂ of the transitions between bands has local peaks of 29 at 1.6 eV and 36 at 3.3 eV. It first reaches 1 at 0.57 eV. A clear window, in which it stays under 1 just above the plasmon, is looked for only where the plasmon lies under 5 eV.", "At 633 nm, depending on the polarisation, it reflects 53% across c and 50% along c, a contrast of 3 points.", "Between 0.5 and 5 eV, a small sphere of it in water absorbs with its most prominent peak at 0.69 eV, where its cross-section for each volume is 7.4 μm² per μm³ and ε is −2.7 + 8.7i for the polarisation that absorbs most. By 5 eV that cross-section has risen further, to 48. The sphere's plasmon needs ε₁ near −3.5 and a small ε₂.", "From 3.28 eV to 3.55 eV, ε₁ is negative for one polarisation and positive for another, and that is the widest of several such stretches. But to count as hyperbolic it has to be larger in size than ε₂ in both, and no such range is 0.05 eV wide. Within that stretch it comes nearest at 3.39 eV, where ε is −5.5 + 34i across c and 6.2 + 39i along c."]}, "run_times": {"this_property": ["r²SCAN single point with independent-particle optics (4 atoms, 972 k-points, 40 empty bands, k·p interpolation between the k-points): 9.6 min on 4 vCPUs (AMD EPYC)."]}}